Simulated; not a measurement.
{"formula": "CuSe", "space_group": "Cmcm", "property": "pair of antisites", "of": {"defect": "Cu and Se on each other's sites", "charge": 0}, "method": {"name": "r²SCAN supercell, relaxed in a fixed cell", "program": "dft", "known_error": "It wasn't checked against measurement; in our tests larger cells changed it by up to 0.52 eV, and may change it by more where the two atoms aren't neighbours or leave their sites."}, "notes": ["An element's sites are numbered in the order in which the structure lists them.", "The remaining notes are on the crystal's structure and ground state.", "A real form can lie above another if it is made at high pressure or temperature. DFT can also misrank two forms, as r²SCAN puts rutile above anatase, and hcp Co above bcc."], "structure": {"cell": {"a": 3.933, "b": 6.993, "c": 17.148}, "sites": [["Cu", "4c", 0, 0.081, 0.25], ["Cu", "8f", 0, 0.1522, 0.6112], ["Se", "4c", 0, 0.7538, 0.25], ["Se", "8f", 0, 0.4857, 0.5699]], "relaxed_in": "r²SCAN", "starting_structure": "a calculated one from the Materials Project"}, "values": {"energy_to_exchange_two_nearby_atoms_eV": null}, "ground_state": {"method": "r²SCAN", "program": "dft", "energy_above_hull_meV_per_atom": 19, "magnetic_order": "none"}, "notes_on_the_results": {"notes": ["Its energy isn't settled. Of the 51 atoms over 5.0 Å away, it moves 17 by more than the 0.5 Å that is allowed. The largest such move is Cu's 0.76 Å, so the supercell may be too small for it, or the crystal unstable. In a supercell of 96 atoms that repeats every 10.5 Å, the calculation gave 2.28 eV for the exchange of Cu1–Se2 (3.69 Å). The swap is set against the supercell relaxed without it, which lies 0.16 eV under the undistorted crystal. A lone swap's energy in this crystal may be very different, so nothing here counts as a value. A learned potential (PET-OMat) finds the crystal itself ready to distort, as DFT does, so DFT started from the undistorted crystal. Other minima weren't looked for, and one may be lower. Cu1–Se1 (2.31 Å), Cu1–Se1 (2.29 Å), Cu2–Se2 (2.39 Å), Cu2–Se2 (2.44 Å), Cu2–Se1 (2.47 Å), Cu2–Se2 (3.80 Å) and Cu2–Se1 (4.19 Å) don't count, since on relaxing one of the two atoms goes back to its own site, or to another site of its element, or a like atom takes the site that it left. But the exchange of Cu1–Se1 (2.31 Å) then leaves another defect, with an atom of Cu 2.2 Å from the nearest Cu site. That takes only about 0.5 eV, on the relaxation's k-points and with no further check, so the crystal may disorder more easily than its swap suggests.", "The remaining notes are on the crystal's structure and ground state.", "The crystal lies 19 meV per atom above another structure of this formula, one from our own calculations in space group P-3m1."]}, "run_times": {"this_property": ["The learned potential PET-OMat, relaxations of a supercell with an antisite pair, 2 runs (96 atoms, 6 defect positions): 72 s to 1.7 min each on 16 vCPUs (Intel Xeon).", "r²SCAN relaxation in a fixed cell, 14 runs (96 atoms, 8 k-points): from 3.0 min (14 steps) to 18 min (33 steps) on 16 vCPUs, summing to 1.7 h.", "r²SCAN single point, 29 runs: from 34 s (12 atoms, 768 k-points) to 14 min (96 atoms, 96 k-points) on 16 vCPUs, summing to 1.7 h.", "r²SCAN single point (12 atoms, 64 k-points): 27 s on 4 vCPUs (Intel Xeon).", "Together these used 56 vCPU-hours.", "Its runs, timed or not, include those on the perfect crystal."]}}